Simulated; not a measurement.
{"formula": "Mn3Ni", "space_group": "Fm-3m", "property": "magnetic ground state among collinear orders", "method": {"name": "r²SCAN", "program": "dft", "known_error": "On metals of V to Ni other than oxides and halides in our tests, it told rightly whether a magnet has a net moment or is an antiferromagnet in 82 of 96, made strong magnets' net moments 14% too large on average, and gave moments to 13 of 22 that have no magnetic order. Its competing phases and elements may have used any of our builds. Put on one zero, their energies agreed within 0.13 meV per atom in nine of ten, but about one magnetic run in fifty ended in another state."}, "notes": ["The moments are spins alone, and a site's is that within a sphere whose radius is about 0.4 of its atom's shortest bond.", "A label such as Mn1 counts that element's sites, in the structure's order.", "Moments that are too large can reverse the polarisation's sign, as they do in iron.", "In our tests r²SCAN made most magnetic metals' net moments too large, a few by over half. A weak moment can be several times too large, and even a large one may not be real.", "r²SCAN's large moments on Mn made several metals' volumes over 5% too large in our tests."], "caution": "Some of these results are doubtful; see the notes after them.", "structure": {"cell": {"a": 5.967}, "sites": [["Mn", "4a", 0, 0, 0], ["Mn", "8c", 0.25, 0.25, 0.25], ["Ni", "4b", 0.5, 0.5, 0.5]], "relaxed_in": "r²SCAN", "starting_structure": "a calculated one from the Alexandria database"}, "values": {"magnetic_order": "ferrimagnetic", "kind_of_order_is_decided_in_this_method": true, "net_moment_μB_per_formula_unit": 4.67, "magnetisation_T": 1.03, "site_moments_μB": {"Mn1": -3.59, "Mn2": 3.71, "Ni": 0.8}, "spin_polarisation_at_fermi_level_percent": -10, "list_of_orders": [{"order": "the ground state's order (spins opposed in all of the Mn1–Mn2 pairs at 2.64 Å and none of the Mn2–Mn2 pairs at 3.05 Å)", "energy_meV_per_magnetic_atom": -101}, {"order": "spins opposed in half of the Mn1–Mn2 pairs at 2.64 Å and all of the Mn2–Mn2 pairs at 3.05 Å", "energy_meV_per_magnetic_atom": -23}, {"order": "spins opposed in 3/4 of the Mn1–Mn2 pairs at 2.64 Å and half of the Mn2–Mn2 pairs at 3.05 Å", "energy_meV_per_magnetic_atom": -19.6}, {"order": "parallel spins", "energy_meV_per_magnetic_atom": 0}]}, "ground_state": {"method": "r²SCAN", "program": "dft", "energy_above_hull_meV_per_atom": 28}, "notes_on_the_results": {"notes": ["By their coarse meshes of k-points, the list's energies can be several meV off.", "The polarisation is averaged over about 0.1 eV, and is negative since it favours the minority spin.", "The crystal's relaxation moved far from the starting structure.", "The crystal's relaxation began in space group I4/mmm with 4 atoms in the primitive cell, and ended within 0.03 Å of the higher symmetry of space group Fm-3m.", "Another structure of this formula, one built by analogy with a form of Mn₃Fe, in space group P4/mmm, lies 21 meV per atom below the crystal.", "Spins are opposed in all of the Mn1–Mn2 pairs at 2.58 Å and in none of the Mn2–Ni pairs at 2.58 Å.", "This is the lowest state found from 13 collinear starts. The list's distances and energies, per Mn or Ni atom, are from rougher runs with fewer k-points, on the structure relaxed from parallel spins. With the two compared states relaxed and with the full k-points, this state lies 119 meV per Mn or Ni atom below parallel spins. The list leaves out further states, from +16.9 up."]}}